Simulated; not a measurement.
{"formula": "PuRhPdAu", "space_group": "Pmmm", "property": "Bader charges", "method": {"name": "r²SCAN, with Bader's analysis of the density", "program": "our DFT code", "known_error": "In our tests on over 100 crystals, our DFT code's and VASP's mean charges of an element differed by 0.01 e in the median, and by about 0.3 e at most, in perchlorates, where our DFT code's match a calculation with all the electrons."}, "notes": ["A Bader charge is not an oxidation state: in a salt it's usually smaller, and in an alloy it also counts how the atoms share the space.", "Our own script averages the atoms' charges, and gives any maximum of the density on a bond between two like atoms of a non-metal or metalloid to those atoms.", "Electrons between the atoms, as in an electride, count as an atom's unless the density has a maximum there.", "The values leave out spin–orbit coupling.", "The remaining notes are on the crystal's structure and ground state.", "A partly filled 5f shell has several states in r²SCAN, and a calculation can end in one that is up to 0.1 eV per atom above the lowest, with another gap and another ranking of the magnetic orders. In our tests, r²SCAN's volumes for metals with moments on plutonium ran from 6% too small to 10% too large.", "The ground state's moments on plutonium are the spins alone, without the orbital moments that spin–orbit coupling brings. The real moments on plutonium, and their order, may be quite different, and in many such metals they vanish.", "DFT can miss strong correlation in the 5f bands of plutonium, so the real states at the Fermi level may be quite different.", "r²SCAN can give a metal moments that are too large, or that the real one lacks, and can choose the wrong order."], "values": {"mean_charges_e": {"Pu": 1.41, "Rh": -0.46, "Pd": -0.37, "Au": -0.58}, "mean_basin_volumes_Å3": {"Pu": 17.5, "Rh": 17.4, "Pd": 16.9, "Au": 19.5}}, "structure": {"cell": {"a": 3.87, "b": 4.152, "c": 4.443}, "sites": [["Pu", "1a", 0, 0, 0], ["Rh", "1f", 0.5, 0.5, 0], ["Pd", "1d", 0.5, 0, 0.5], ["Au", "1g", 0, 0.5, 0.5]], "relaxed_in": "r²SCAN", "starting_structure": "a calculated one from the Alexandria database"}, "ground_state": {"method": "r²SCAN", "program": "our DFT code", "energy_above_hull_meV_per_atom": 0, "magnetic_order": "antiferromagnetic"}, "notes_on_the_results": {"notes": ["The remaining notes are on the crystal's structure and ground state.", "Spin–orbit coupling takes the ground state's density of states at the Fermi level from 0.45 to 0.34 per eV per atom."]}, "run_times": {"this_property": ["Our DFT code, r²SCAN single point with Bader charges (8 atoms, 576 k-points, spin-polarised): 48 s on 16 vCPUs (Intel Xeon)."]}}